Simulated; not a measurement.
{"formula": "SnNb(PO4)3", "space_group": "R3c", "property": "electric field gradients and quadrupole couplings", "method": {"name": "r²SCAN", "program": "dft", "known_error": "In our tests on 74 crystals, 83 quadrupole couplings of various elements lay typically 10% from the measured ones, and within 25% four times in five, though small ones can be far off."}, "notes": ["The gradients are for atoms at rest. Vzz is the tensor's principal value of largest size. A coupling is the size of eQVzz/h, for the isotope's tabulated quadrupole moment Q (Stone, IAEA, INDC(NDS)-0833, 2021). A site's number counts its element's sites in the structure's order.", "Spin–orbit coupling is left out, which can move the gradients at and beside Sn. In our tests it moved some heavy elements' by next to nothing, and Bi's in Bi₂Se₃ by over half.", "The remaining notes are on the crystal's structure and ground state.", "In a wide-gap oxide of Ti, V, Nb, Ta, Mo or W, the gap in r²SCAN is typically 0 to 15% below the measured edge of absorption, by our tests."], "structure": {"cell": {"a": 8.679, "c": 22.461}, "sites": [["Sn", "6a", 0, 0, -0.0006], ["Nb", "6a", 0, 0, 0.2125], ["P", "18b", 0.0028, 0.2862, 0.1044], ["O", "18b", 0.0368, 0.2013, 0.7609], ["O", "18b", 0.0392, 0.209, 0.0493], ["O", "18b", 0.1575, 0.4716, 0.1132], ["O", "18b", 0.1666, 0.4689, 0.8259]], "relaxed_in": "r²SCAN", "starting_structure": "a calculated one from the Materials Project"}, "values": {"sites": {"Sn": {"Vzz_1e21_V_per_m2": 1.05, "asymmetry": 0.0}, "Nb": {"Vzz_1e21_V_per_m2": 1.03, "asymmetry": 0.0, "Vzz_axis": "along c", "isotope": "93Nb", "quadrupole_coupling_size_MHz": 7.96, "highest_NQR_line_MHz": 1.33}, "P": {"Vzz_1e21_V_per_m2": -1.99, "asymmetry": 0.35}, "O1": {"Vzz_1e21_V_per_m2": 9.48, "asymmetry": 0.08, "isotope": "17O", "quadrupole_coupling_size_MHz": 5.87, "highest_NQR_line_MHz": 1.76}, "O2": {"Vzz_1e21_V_per_m2": 11.8, "asymmetry": 0.1, "isotope": "17O", "quadrupole_coupling_size_MHz": 7.3, "highest_NQR_line_MHz": 2.18}, "O3": {"Vzz_1e21_V_per_m2": 12.2, "asymmetry": 0.17, "isotope": "17O", "quadrupole_coupling_size_MHz": 7.53, "highest_NQR_line_MHz": 2.24}, "O4": {"Vzz_1e21_V_per_m2": 9.93, "asymmetry": 0.06, "isotope": "17O", "quadrupole_coupling_size_MHz": 6.15, "highest_NQR_line_MHz": 1.84}}}, "ground_state": {"method": "r²SCAN", "program": "dft", "energy_above_hull_meV_per_atom": 0, "magnetic_order": "none"}, "notes_on_the_results": {"notes": ["By Löwdin's projections, Nb's d orbitals hold 2.88 electrons, and dxy + dx²−y² − (dxz + dyz)/2 − dz² is +0.02, with z along the axis of Vzz. These counts move charge from anions to cations, so they compare only between sites with like neighbours, and to about 0.03 electron. A positive imbalance makes Vzz more positive, but uneven p orbitals, which aren't counted, often outweigh it."]}, "run_times": {"this_property": ["r²SCAN single point with electric field gradients (34 atoms, 108 k-points): 12 s on 16 vCPUs (AMD EPYC).", "r²SCAN single point (34 atoms, 108 k-points): 19 s on 16 vCPUs (AMD EPYC).", "Together these used 8.3 vCPU-minutes."]}}